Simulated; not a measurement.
{"formula": "Mg6ZnMnO8", "space_group": "P4/mmm", "property": "band gap and magnetic moments under pressure", "method": {"name": "r²SCAN+U (U = 1.7 eV on Mn), from cells of slightly less and more volume with the shape and atoms relaxed, at 0 K", "program": "dft", "known_error": "In our tests of r²SCAN on nine mostly stiff crystals without moments, the gap's dE/d ln V was on average 1.0 eV from the measured one and its dE/dP 7 meV per GPa, though a soft crystal's error per GPa can be many times that, and those tests say nothing of a magnet's slopes."}, "notes": ["The remaining notes are on the crystal's structure and ground state.", "In our tests on oxides of divalent Mn or Ni, the gap in r²SCAN with a U was mostly too narrow, by up to 1.8 eV.", "r²SCAN+U can choose the wrong magnetic order, or give one to a crystal that really has none."], "values": {"gap_slope_with_pressure_meV_per_GPa": 21.0, "gap_slope_with_log_volume_eV": -3.51, "least_direct_gap_slope_with_log_volume_eV": null, "log_moment_slope_with_log_volume": 0.09, "hydrostatic_bulk_modulus_GPa": 167}, "structure": {"cell": {"a": 4.256, "c": 8.495}, "sites": [["Mg", "1a", 0, 0, 0], ["Mg", "1b", 0, 0, 0.5], ["Mg", "4i", 0, 0.5, 0.247], ["Zn", "1c", 0.5, 0.5, 0], ["Mn", "1d", 0.5, 0.5, 0.5], ["O", "2e", 0, 0.5, 0.5], ["O", "2f", 0, 0.5, 0], ["O", "2g", 0, 0, 0.2499], ["O", "2h", 0.5, 0.5, 0.2441]], "relaxed_in": "r²SCAN+U (U = 1.7 eV on Mn)", "starting_structure": "a calculated one from the Materials Project"}, "ground_state": {"method": "r²SCAN+U", "program": "dft", "energy_above_hull_meV_per_atom": 26, "band_gap_eV": 2.5, "magnetic_order": "antiferromagnetic"}, "notes_on_the_results": {"notes": ["With 2% less and more volume (steps of 0.02 in ln V), and the shape and atoms relaxed, in the same magnetic order, the pressure changes by +3.49 and −3.21 GPa, which is a bulk modulus of 167 GPa. Each 1% of volume changes a by 0.34% and c by 0.33%.", "The r²SCAN+U gap changes by +70 meV when squeezed and by −71 meV when stretched, so dE/d ln V is −3.51 eV and dE/dP is 21.0 meV per GPa.", "The least direct gap is given no slope, since the cell folds the bands of a smaller one.", "The integral of the spin density's size, which is 0.30 μB per atom, changes by −0.18% when squeezed and by +0.18% when stretched, so d ln m/d ln V is 0.09."]}, "run_times": {"this_property": ["r²SCAN+U relaxation in a fixed cell, 5 runs (32 atoms, 108 k-points, spin-polarised): from 11 s (2 steps) to 25 s (4 steps) on 16 vCPUs (AMD EPYC), summing to 93 s.", "r²SCAN+U single point with band energies, 3 runs (32 atoms, 108 k-points, bands at 15 k-points, spin-polarised): 12 to 17 s each on 16 vCPUs (AMD EPYC), summing to 44 s.", "Together these used 37 vCPU-minutes."]}}